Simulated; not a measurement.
{"property": "hyperfine couplings of a paramagnetic defect, as ESR and ENDOR would see them", "host": "quartz-type GeO₂", "formula": "GeO2", "defect": "Al on a site of Ge next to N on a site of O", "symbol": "Al_Ge–N_O", "charge": 1, "spin_S": "1/2", "method": "Every coupling is calculated by DFT, and not measured, in the plane-wave PAW program VASP 6.6.1 (a patched build), with the tensors as in Szász, Hornos, Marsman and Gali (Phys. Rev. B 88, 075202). Each is under its method's name: the screened hybrid HSE06; DD-PBE0, an unscreened hybrid with a share of 1/ε∞ = 0.339 of exact exchange (with ε∞ from r²SCAN in our DFT code); the meta-GGA r²SCAN; or the GGA PBEsol. With less exact exchange a trapped carrier tends to spread further. The cell has 126 sites, on r²SCAN's lattice from our DFT code, with the Γ point alone, a cutoff of 400 eV and the PAW files Al_GW, Ge_d_GW, N and O. The starting structure and the spin came from an earlier search over sites, shapes and spins, in r²SCAN and HSE06 in our DFT code. HSE06 relaxed it at that spin, aiming at forces under 0.05 eV/Å. Each method was then made self-consistent at that one structure and spin, from HSE06's orbitals. The contact term includes VASP's perturbative term for the core's polarisation at N and O, which VASP finds with a GGA's potential in every method. It leaves out the frozen core's polarisation at Al and Ge. The calculation is scalar-relativistic, with no spin–orbit coupling, and so has no g shift and no orbital term. It has no vibrations either. Nuclear spins, moments and abundances are from EasySpin's table, after Stone (IAEA INDC(NDS)-0658 and 0650).", "lab_check": "For nuclei other than transition-metal guests' own, the method passed its check against 73 measured couplings of 45 centres: HSE06's median error in a coupling's size was 7%, with 65 within 30%. DD-PBE0's was 7%, r²SCAN's 10% and PBEsol's 19%. HSE06's median error in 16 measured quadrupole couplings' sizes was 8%, and 58 of 71 centres had the point group of their source's model. Signs weren't checked, and many of the measured values were read from abstracts or from others' tables. Another 8 measured centres have no finished calculation.", "known_error": "In tests in HSE06 on a few centres, the largest coupling of the atom with the most spin changed by up to 7% in a cell twice as large (5 centres, in SiC, AlN, Si₃N₄ and HfO₂), by up to 3% with a higher cutoff and finer grids (9 centres), and by under 1% when relaxed further (10). In the first two of those tests, weaker couplings changed by up to 11% and 6%. All of those were at the Γ point. For five more centres in smaller cells of InGaZnO₄, In₂O₃ and ZnO, three of them at a mean-value point, the higher cutoff and finer grids changed none by over 4%. In narrower gaps the spin reaches further, and the errors are larger: for Se⁺ in Si, in PBEsol, 512 sites on a mesh changed the nearest Si's coupling by about 20%, and a weaker one by over a factor of two. Each PAW file was tested on a few small radicals or free ions, against all-electron X2C in PySCF in the same functional, with the coupling's operator by our own code. Each isotope below has VASP's error in a for the worst test with s-like spin, and for the worst with pure p or d spin, whose a comes from polarisation alone, where there was such a test. Those errors are percentages of the all-electron HSE06 value, and a positive one lies on the side away from zero. With p or d spin, much of r²SCAN's and PBEsol's difference from HSE06 in a is this error in the core's treatment, so b and the atoms' spins compare the functionals more fairly. The field gradients weren't tested in that way. Quadrupole couplings of B, Zn, Ga, Ge and In may be somewhat off. Searching 61 defects again, with three times the random moves, found a lower state at 7 of their 183 stable charges (4%).", "definitions": "Couplings are for H = S·A·I, with the state's whole spin S, and include the sign of the isotope's magnetic moment. The isotropic part a is the contact term. The axial part b is half of the dipolar principal value of largest size, so an axial tensor has a + 2b along its axis and a − b across it. At g = 2, 28.0 MHz splits a line by 1 mT. Vzz is the electric field gradient's principal value of largest size, and η is |Vxx − Vyy|/|Vzz|. In the methods other than HSE06, b and Vzz are from the principal values whose axes lie nearest to HSE06's. An atom's spin is the net spin, in electrons, of all the space that is nearer to it than to any other atom, so a vacancy's is shared among its neighbours. The parts by angular momentum are those within its PAW sphere, which misses much of a diffuse orbital and can take in some of a neighbour's. Places are in Å from the defect's middle. They and the axes are in the Cartesian frame of the primitive cell below. A small v is a vacancy.", "notes": ["The quadrupole coupling of Al may be somewhat too small, through its PAW file."], "structure_in_HSE06": {"in_words": "One O lies between the sites, with 1 N at 1.33 Å and 1 Ge at 1.88 Å. One Al lies between the sites, with 3 O at 1.68 to 1.89 Å and 1 N at 1.94 Å. One N lies 0.62 Å from a 2-fold site of O, with 1 O at 1.33 Å, 1 Ge at 1.92 Å and 1 Al at 1.94 Å. A 4-fold site of Ge is empty, 1.23 Å from the O, 1.38 Å from the Al and 1.22 Å from the N. A 2-fold site of O is empty, 1.08 Å from the O, 3.08 Å from the Al and 2.35 Å from the N. The two empty sites are 1.75 Å apart. A host's atom between the sites, with an empty site beside it, has sometimes just swung aside, with its bonds whole.", "atoms_as_element_x_y_z_spin": ["O 0.38 -0.52 0.58 0.29", "Al -0.58 1.18 -1.09 0.00", "N 0.90 0.07 -0.49 0.67", "O -1.00 2.03 0.30 0.00", "O -1.27 -0.20 -1.82 0.02", "Ge 0.91 -2.08 1.49 0.00", "O -0.93 2.46 -2.43 0.00", "Ge 2.12 -0.50 -1.86 0.01", "O -0.34 -3.16 2.04 0.00"]}, "spin_on_all_atoms_by_element": {"HSE06": {"Al": 0.0, "Ge": 0.01, "N": 0.67, "O": 0.33}, "DD-PBE0": {"Al": 0.0, "Ge": 0.01, "N": 0.68, "O": 0.31}, "r²SCAN": {"Al": 0.0, "Ge": 0.01, "N": 0.66, "O": 0.33}, "PBEsol": {"Al": 0.0, "Ge": 0.02, "N": 0.61, "O": 0.37}}, "isotopes": {"¹⁷O": {"I": "5/2", "γ/2π_MHz/T": -5.774, "Q_barn": -0.0256, "natural_abundance_percent": 0.038, "tests_on_radicals": {"with s-like spin": {"all_electron_a_in_HSE06_MHz": -275, "VASP's_error_percent": {"HSE06": 3, "r²SCAN": 15, "PBEsol": 6}}, "with pure p spin": {"all_electron_a_in_HSE06_MHz": -58.8, "VASP's_error_percent": {"HSE06": 5, "r²SCAN": 69, "PBEsol": 19}}, "VASP's_error_in_b_in_HSE06_percent": 2}}, "¹⁴N": {"I": "1", "γ/2π_MHz/T": 3.078, "Q_barn": 0.02044, "natural_abundance_percent": 99.632, "tests_on_radicals": {"with s-like spin": {"all_electron_a_in_HSE06_MHz": 127, "VASP's_error_percent": {"HSE06": 2, "r²SCAN": 13, "PBEsol": 5}}, "with pure p spin": {"all_electron_a_in_HSE06_MHz": 26.2, "VASP's_error_percent": {"HSE06": 6, "r²SCAN": 67, "PBEsol": 22}}, "VASP's_error_in_b_in_HSE06_percent": 3}}, "²⁷Al": {"I": "5/2", "γ/2π_MHz/T": 11.103, "Q_barn": 0.1466, "natural_abundance_percent": 100.0, "tests_on_radicals": {"with s-like spin": {"all_electron_a_in_HSE06_MHz": 640, "VASP's_error_percent": {"HSE06": -1, "r²SCAN": -5, "PBEsol": 0}}, "with pure p spin": {"all_electron_a_in_HSE06_MHz": -118, "VASP's_error_percent": {"HSE06": 4, "r²SCAN": 11, "PBEsol": -4}}, "VASP's_error_in_b_in_HSE06_percent": 0}}, "⁷³Ge": {"I": "9/2", "γ/2π_MHz/T": -1.49, "Q_barn": -0.19, "natural_abundance_percent": 7.73, "tests_on_radicals": {"with s-like spin": {"all_electron_a_in_HSE06_MHz": -209, "VASP's_error_percent": {"HSE06": -3, "r²SCAN": -4, "PBEsol": 0}}, "with pure p spin": {"all_electron_a_in_HSE06_MHz": -60.2, "VASP's_error_percent": {"HSE06": -12, "r²SCAN": -18, "PBEsol": 1}}, "VASP's_error_in_b_in_HSE06_percent": -1}}}, "about_the_shells": "No symmetry was imposed on the runs. The approximate point group has those of the crystal's operations that keep the nearby atoms within 0.07 Å (0.2 Å in a flexible network, if its bonds match), and the main spins and their couplings within 15%, in HSE06 or on a mesh if one was run. Spins and tensors are averaged over it, since the supercell and its k-point often have less symmetry than the defect. Where they split like nuclei by more than that, the group found is too low. A shell is the nuclei of one element that lie about as far from the defect's middle and whose principal values match within about 5% of the largest, by symmetry or by chance. Its values are their mean, and its place, neighbours and axis are those of one of them. Only the defect's own atoms, those with the most spin and the most strongly coupled are given, and none that lies nearly as close to the defect's image in the next cell. The values are for one frozen structure, whose spin can be gathered on fewer atoms than ESR finds. A real centre that hops or tunnels between like distortions shows their average, and one on another of the host's sites may differ.", "approximate_point_group": "C1", "shells": [{"nucleus": "¹⁷O", "count": 1, "role": "the defect's own", "place_Å": "0.38 -0.52 0.58", "from_the_nearest_atom_with_the_most_spin_Å": 1.33, "neighbours": "1 N at 1.33 Å and 1 Ge at 1.88 Å", "spin_on_each_atom": {"HSE06": 0.287, "DD-PBE0": 0.278, "r²SCAN": 0.285, "PBEsol": 0.305}, "spin_in_its_sphere_in_HSE06": {"s": 0.006, "p": 0.232}, "isotropic_a_MHz": {"HSE06": -34.7, "DD-PBE0": -40.3, "r²SCAN": -47.9, "PBEsol": -15.5}, "core's_part_of_a_in_HSE06_MHz": 42.3, "axial_b_MHz": {"HSE06": -51.8, "DD-PBE0": -51.2, "r²SCAN": -50.8, "PBEsol": -51.9}, "principal_values_in_HSE06_MHz": [-138, 19.4, 14.9], "axis_of_b_in_HSE06": "0.64 0.54 0.55", "quadrupole_coupling_eQVzz/h_MHz": {"HSE06": -12.5, "DD-PBE0": -12.8, "r²SCAN": -12.5, "PBEsol": -11.7}, "η_in_HSE06": 0.23}, {"nucleus": "¹⁴N", "count": 1, "role": "the defect's own and the one with the most spin in HSE06", "place_Å": "0.90 0.07 -0.49", "neighbours": "1 O at 1.33 Å, 1 Ge at 1.92 Å and 1 Al at 1.94 Å", "spin_on_each_atom": {"HSE06": 0.665, "DD-PBE0": 0.682, "r²SCAN": 0.662, "PBEsol": 0.614}, "spin_in_its_sphere_in_HSE06": {"s": 0.022, "p": 0.443}, "isotropic_a_MHz": {"HSE06": 39.4, "DD-PBE0": 44.1, "r²SCAN": 56.9, "PBEsol": 25.5}, "core's_part_of_a_in_HSE06_MHz": -35.1, "axial_b_MHz": {"HSE06": 35.1, "DD-PBE0": 35.9, "r²SCAN": 35.6, "PBEsol": 31.7}, "principal_values_in_HSE06_MHz": [110, 5.48, 3.12], "axis_of_b_in_HSE06": "0.63 0.55 0.55", "quadrupole_coupling_eQVzz/h_MHz": {"HSE06": 4.67, "DD-PBE0": 4.64, "r²SCAN": 4.76, "PBEsol": 4.67}, "η_in_HSE06": 0.81}, {"nucleus": "²⁷Al", "count": 1, "role": "the defect's own", "place_Å": "-0.58 1.18 -1.09", "from_the_nearest_atom_with_the_most_spin_Å": 1.94, "neighbours": "3 O at 1.68 to 1.89 Å and 1 N at 1.94 Å", "spin_on_each_atom": {"HSE06": -0.001, "DD-PBE0": -0.002, "r²SCAN": -0.002, "PBEsol": 0.001}, "spin_in_its_sphere_in_HSE06": {"s": -0.002, "p": -0.002, "d": 0.001}, "isotropic_a_MHz": {"HSE06": -19.6, "DD-PBE0": -21.4, "r²SCAN": -21.2, "PBEsol": -15.2}, "axial_b_MHz": {"HSE06": 1.67, "DD-PBE0": 1.65, "r²SCAN": 1.59, "PBEsol": 1.72}, "principal_values_in_HSE06_MHz": [-22.0, -20.7, -16.3], "axis_of_b_in_HSE06": "-0.50 0.83 -0.23", "quadrupole_coupling_eQVzz/h_MHz": {"HSE06": -18.8, "DD-PBE0": -19.1, "r²SCAN": -18.0, "PBEsol": -18.0}, "η_in_HSE06": 0.58}, {"nucleus": "¹⁷O", "count": 1, "place_Å": "-1.27 -0.20 -1.82", "from_the_nearest_atom_with_the_most_spin_Å": 2.56, "neighbours": "1 Al at 1.70 Å and 1 Ge at 1.71 Å", "spin_on_each_atom": {"HSE06": 0.015, "DD-PBE0": 0.015, "r²SCAN": 0.018, "PBEsol": 0.021}, "spin_in_its_sphere_in_HSE06": {"s": 0.002, "p": 0.011}, "isotropic_a_MHz": {"HSE06": -18.2, "DD-PBE0": -17.8, "r²SCAN": -20.8, "PBEsol": -20.6}, "core's_part_of_a_in_HSE06_MHz": 1.42, "axial_b_MHz": {"HSE06": -2.52, "DD-PBE0": -2.42, "r²SCAN": -2.93, "PBEsol": -3.01}, "principal_values_in_HSE06_MHz": [-23.3, -15.9, -15.6], "axis_of_b_in_HSE06": "0.97 -0.03 0.24", "quadrupole_coupling_eQVzz/h_MHz": {"HSE06": -5.39, "DD-PBE0": -5.39, "r²SCAN": -5.26, "PBEsol": -5.31}, "η_in_HSE06": 0.48}, {"nucleus": "⁷³Ge", "count": 1, "place_Å": "2.12 -0.50 -1.86", "from_the_nearest_atom_with_the_most_spin_Å": 1.92, "neighbours": "3 O at 1.72 to 1.77 Å and 1 N at 1.92 Å", "spin_on_each_atom": {"HSE06": 0.005, "DD-PBE0": 0.004, "r²SCAN": 0.003, "PBEsol": 0.008}, "spin_in_its_sphere_in_HSE06": {"s": -0.003, "p": -0.006, "d": 0.006}, "isotropic_a_MHz": {"HSE06": 10.3, "DD-PBE0": 11.7, "r²SCAN": 11.2, "PBEsol": 7.92}, "axial_b_MHz": {"HSE06": 0.64, "DD-PBE0": 0.7, "r²SCAN": 0.7, "PBEsol": 0.55}, "principal_values_in_HSE06_MHz": [11.6, 10.3, 9.11], "quadrupole_coupling_eQVzz/h_MHz": {"HSE06": 29.7, "DD-PBE0": 30.2, "r²SCAN": 28.6, "PBEsol": 28.1}, "η_in_HSE06": 0.19}, {"nucleus": "¹⁷O", "count": 1, "place_Å": "1.55 -1.92 -2.65", "from_the_nearest_atom_with_the_most_spin_Å": 3.0, "neighbours": "2 Ge at 1.72 to 1.75 Å", "spin_on_each_atom": {"HSE06": 0.013, "DD-PBE0": 0.011, "r²SCAN": 0.015, "PBEsol": 0.018}, "spin_in_its_sphere_in_HSE06": {"s": 0.001, "p": 0.011}, "isotropic_a_MHz": {"HSE06": -3.85, "DD-PBE0": -3.83, "r²SCAN": -4.47, "PBEsol": -3.92}, "core's_part_of_a_in_HSE06_MHz": 1.84, "axial_b_MHz": {"HSE06": -2.49, "DD-PBE0": -2.34, "r²SCAN": -2.89, "PBEsol": -3.12}, "principal_values_in_HSE06_MHz": [-8.83, -1.42, -1.29], "axis_of_b_in_HSE06": "-0.40 0.72 0.57", "quadrupole_coupling_eQVzz/h_MHz": {"HSE06": -8.15, "DD-PBE0": -8.19, "r²SCAN": -7.86, "PBEsol": -7.87}, "η_in_HSE06": 0.45}, {"nucleus": "⁷³Ge", "count": 1, "place_Å": "0.91 -2.08 1.49", "from_the_nearest_atom_with_the_most_spin_Å": 2.92, "neighbours": "4 O at 1.72 to 1.88 Å", "spin_on_each_atom": {"HSE06": 0.002, "DD-PBE0": 0.001, "r²SCAN": 0.002, "PBEsol": 0.004}, "spin_in_its_sphere_in_HSE06": {"s": -0.002, "p": -0.003, "d": 0.002}, "isotropic_a_MHz": {"HSE06": 4.8, "DD-PBE0": 4.9, "r²SCAN": 5.8, "PBEsol": 5.01}, "axial_b_MHz": {"HSE06": -0.25, "DD-PBE0": -0.24, "r²SCAN": -0.29, "PBEsol": -0.32}, "principal_values_in_HSE06_MHz": [5.29, 4.81, 4.3], "quadrupole_coupling_eQVzz/h_MHz": {"HSE06": -58.4, "DD-PBE0": -59.8, "r²SCAN": -55.3, "PBEsol": -53.7}, "η_in_HSE06": 0.62}, {"nucleus": "⁷³Ge", "count": 1, "place_Å": "-2.94 -0.24 -2.19", "from_the_nearest_atom_with_the_most_spin_Å": 4.21, "neighbours": "4 O at 1.71 to 1.77 Å", "spin_on_each_atom": {"HSE06": 0.003, "DD-PBE0": 0.003, "r²SCAN": 0.003, "PBEsol": 0.004}, "spin_in_its_sphere_in_HSE06": {"s": 0.001, "p": 0.003}, "isotropic_a_MHz": {"HSE06": -4.23, "DD-PBE0": -3.86, "r²SCAN": -5.26, "PBEsol": -6.08}, "axial_b_MHz": {"HSE06": -0.36, "DD-PBE0": -0.34, "r²SCAN": -0.41, "PBEsol": -0.44}, "principal_values_in_HSE06_MHz": [-4.95, -3.88, -3.87], "axis_of_b_in_HSE06": "0.96 -0.01 0.27", "quadrupole_coupling_eQVzz/h_MHz": {"HSE06": -23.1, "DD-PBE0": -23.6, "r²SCAN": -22.3, "PBEsol": -21.5}, "η_in_HSE06": 1.0}], "agreement_between_methods": {"about": "Each is against HSE06. The overlap is 1 − Σ|s − s′|/Σ(|s| + |s′|) over all atoms, and is 1 where their spins are the same. The counts and the mean are over the shells above that have a principal value of 5 MHz or more in HSE06, and the mean is of the changes' sizes, in the principal value whose axis lies nearest to that of HSE06's largest.", "DD-PBE0": {"overlap_of_the_atoms'_spins": 0.98, "shells_with_the_same_sign_of_a": "7 of 7", "same_strongest_shell": true, "mean_change_in_the_largest_principal_value_percent": 5}, "r²SCAN": {"overlap_of_the_atoms'_spins": 0.99, "shells_with_the_same_sign_of_a": "7 of 7", "same_strongest_shell": true, "mean_change_in_the_largest_principal_value_percent": 13}, "PBEsol": {"overlap_of_the_atoms'_spins": 0.95, "shells_with_the_same_sign_of_a": "7 of 7", "same_strongest_shell": true, "mean_change_in_the_largest_principal_value_percent": 16}}, "host_crystal": {"space_group": "P3_121", "primitive_cell_Å": ["4.9873 0.0000 0.0000", "-2.4936 4.3191 0.0000", "0.0000 0.0000 5.6746"], "supercell_matrix": [[0, 1, -2], [2, -1, 0], [-3, -2, 0]], "nearest_image_Å": 12.4}, "run_times": ["a rough start in PBEsol or PBEsol+U, an HSE06 relaxation, and the couplings in HSE06 and then in the three other methods, in VASP (126 atoms): 6,573 s on 16 vCPUs (Intel Xeon)."]}